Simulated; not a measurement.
{"formula": "MnFeCoGe", "space_group": "F-43m", "property": "plasma frequency and Fermi velocity", "method": {"name": "r²SCAN", "program": "The DFT code and BoltzTraP2 26.3.1", "known_error": "In our tests on 28 metals, its plasma frequencies missed the measured ones by 13% in the median and were mostly too high, most of all in the magnets Fe and FeSn, at 1.7 and 2.6 times the measured."}, "notes": ["BoltzTraP2 interpolated the bands from 364 irreducible k-points. The sums over the Fermi surface are at 300 K, without spin–orbit coupling. The plasma frequency is Drude's, unscreened. All electrons are taken to have one mean free path λ, which isn't calculated. Correlations that make electrons heavier are left out.", "These are the figures of the magnetic order that is given, and can change much with that order.", "The remaining notes are on the crystal's structure and ground state.", "r²SCAN puts the magnetic metals Cr, Fe and Co too low in energy beside many of their compounds, so one that has been made can seem unstable, most of all where that element is among its competing phases.", "r²SCAN can give a metal moments that are too large, or that the real one lacks, and can choose the wrong order."], "structure": {"cell": {"a": 5.672}, "sites": [["Mn", "4a", 0, 0, 0], ["Fe", "4c", 0.25, 0.25, 0.25], ["Co", "4d", 0.75, 0.75, 0.75], ["Ge", "4b", 0.5, 0.5, 0.5]], "relaxed_in": "r²SCAN", "starting_structure": "a calculated one from the Materials Project"}, "values": {"plasma_frequency_eV": 2.04, "rms_fermi_velocity_1e5_m_per_s": 1.95, "resistivity_times_mean_free_path_1e-16_ohm_m2": 25.5, "spin_polarisation_of_current_percent": 69}, "ground_state": {"method": "r²SCAN", "program": "dft", "energy_above_hull_meV_per_atom": 129, "magnetic_order": "ferromagnetic"}, "notes_on_the_results": {"notes": ["The mean plasma frequency is 1.87 eV for the majority spin and 0.81 eV for the minority spin, which add in squares. In these sums the two spins have 0.43 and 0.04 states per eV and atom, with root-mean-square velocities of 1.88 and 2.52 × 10⁵ m/s. With one relaxation time, the current's spin polarisation is 69%, in favour of the majority spin."]}, "run_times": {"this_property": ["r²SCAN single point with band energies, 5 runs (4 atoms, 18×18×18 k-mesh, spin-polarised): from 31 s (bands at 145 k-points) to 39 s (bands at 320 k-points) on 4 vCPUs (AMD EPYC), summing to 2.9 min.", "BoltzTraP2, band interpolation and Boltzmann transport, 3 runs (4 atoms, 11 bands): from 10 s (72 irreducible k-points) to 15 s (364 irreducible k-points) on 4 vCPUs (AMD EPYC), summing to 35 s.", "Together these used 14 vCPU-minutes."]}}